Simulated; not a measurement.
{"formula": "Zn2Sc2O5", "space_group": "R3m", "property": "electric field gradients and quadrupole couplings", "method": {"name": "r²SCAN", "program": "dft", "known_error": "In our tests on 74 crystals, 83 quadrupole couplings of various elements lay typically 10% from the measured ones, and within 25% four times in five, though small ones can be far off."}, "notes": ["The gradients are for atoms at rest. Vzz is the tensor's principal value of largest size. A coupling is the size of eQVzz/h, for the isotope's tabulated quadrupole moment Q (Stone, IAEA, INDC(NDS)-0833, 2021). A site's number counts its element's sites in the structure's order.", "The remaining notes are on the crystal's structure and ground state.", "The gap in r²SCAN is typically 20 to 30% too narrow, by our tests."], "structure": {"cell": {"a": 3.341, "c": 34.065}, "sites": [["Zn", "3a", 0, 0, 0], ["Zn", "3a", 0, 0, 0.1607], ["Sc", "3a", 0, 0, 0.4138], ["Sc", "3a", 0, 0, 0.5801], ["O", "3a", 0, 0, 0.0808], ["O", "3a", 0, 0, 0.2181], ["O", "3a", 0, 0, 0.3516], ["O", "3a", 0, 0, 0.4765], ["O", "3a", 0, 0, 0.9427]], "relaxed_in": "r²SCAN", "starting_structure": "a calculated one from the Alexandria database"}, "values": {"sites": {"Zn1": {"Vzz_1e21_V_per_m2": -1.53, "asymmetry": 0.0, "isotope": "67Zn", "quadrupole_coupling_size_MHz": 4.53, "highest_NQR_line_MHz": 1.36}, "Zn2": {"Vzz_1e21_V_per_m2": -1.06, "asymmetry": 0.0, "isotope": "67Zn", "quadrupole_coupling_size_MHz": 3.11, "highest_NQR_line_MHz": 0.934}, "Sc1": {"Vzz_1e21_V_per_m2": -0.42, "asymmetry": 0.0, "Vzz_axis": "along c (towards a neighbouring O)", "isotope": "45Sc", "quadrupole_coupling_size_MHz": 2.22, "highest_NQR_line_MHz": 0.476}, "Sc2": {"Vzz_1e21_V_per_m2": 4.86, "asymmetry": 0.0, "Vzz_axis": "along c", "isotope": "45Sc", "quadrupole_coupling_size_MHz": 25.9, "highest_NQR_line_MHz": 5.54}, "O1": {"Vzz_1e21_V_per_m2": -1.93, "asymmetry": 0.0, "isotope": "17O", "quadrupole_coupling_size_MHz": 1.19, "highest_NQR_line_MHz": 0.358}, "O2": {"Vzz_1e21_V_per_m2": 2.82, "asymmetry": 0.0, "isotope": "17O", "quadrupole_coupling_size_MHz": 1.75, "highest_NQR_line_MHz": 0.525}, "O3": {"Vzz_1e21_V_per_m2": -4.37, "asymmetry": 0.0, "isotope": "17O", "quadrupole_coupling_size_MHz": 2.7, "highest_NQR_line_MHz": 0.811}, "O4": {"Vzz_1e21_V_per_m2": -4.2, "asymmetry": 0.0, "isotope": "17O", "quadrupole_coupling_size_MHz": 2.6, "highest_NQR_line_MHz": 0.78}, "O5": {"Vzz_1e21_V_per_m2": 3.08, "asymmetry": 0.0, "isotope": "17O", "quadrupole_coupling_size_MHz": 1.9, "highest_NQR_line_MHz": 0.571}}}, "ground_state": {"method": "r²SCAN", "program": "dft", "energy_above_hull_meV_per_atom": 106, "magnetic_order": "none"}, "run_times": {"this_property": ["r²SCAN single point with electric field gradients (9 atoms, 432 k-points): 12 s on 4 vCPUs (AMD EPYC)."]}}